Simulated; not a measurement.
{"material": "amorphous SiO₂/largely crystalline HfO₂ with an oxide layer of 75% Sc and 25% Ge", "family": "dipole layers between amorphous silica and largely crystalline hafnia", "design": {"dopant": "Ge", "codopant": "Sc", "share": 75}, "added_cations_1e14_per_cm2": {"Ge": 1.81, "Sc": 5.44}, "method": "Learned potentials made this structure. NEP89 quenched the two films, and PET-MAD relaxed them, and then, with every mass set to 25 u, melted the middle of the stack at 5000 K, held it at 3200 K for 4.5 ps, cooled it to 1400 K in 9 ps and then to 100 K, and relaxed it. r²SCAN at 500 eV (PAW, Γ point, dipole correction) then relaxed it for up to 12 steps, towards 0.12 eV/Å. Atoms tagged 0 stayed where the potentials put them, and those tagged 2 moved as one body. The undoped stacks' and crystalline oxides' values were calculated beforehand in the DFT code, with the same PAW files. A threshold shift is the vacuum step of a blank, which is the same stack with a layer of HfO₂, less this stack's.", "check_against_measurements": "This method missed its check: for six elements, differences between mean shifts were 0.32 V off, where 0.25 was allowed and predicting no change gives 0.44. That supports a large change's direction, and not its size. The other quantities are unchecked. No measured shift was compared for Ge. Measured with Sc alone, in other stacks: −0.05 V for a whole film of its oxide, with fixed charge taken out (Adachi et al., ECS Transactions 11(4), 157, 2007).", "limits": "There is no silicon channel, gate metal or fixed charge, and the layer was put at the interface by hand. The potentials have no explicit long-range electrostatics. PET-MAD's energies favour large dipoles more than r²SCAN's do, so it probably exaggerates differences between layers. The slab's free faces can set its gap. The melt's height is fixed by an assumed volume for each oxide, which the added thickness mostly repeats.", "note": "This is one small glass. Its step scatters from glass to glass by 0.6 to 1.2 V, depending on the layer, so only the mean of many is a prediction. A state's shares are as the DFT code divides it among the atoms, and another division would give other shares.", "zero_of_the_shifts": "The blank only adds HfO₂ to HfO₂, which should shift nothing, yet its vacuum step lies 0.26 ± 0.05 V from that of the stack with no layer, for an unknown cause. So the zero of these shifts is unsure by about that much, and those from the blank were mostly more negative than the measured ones. This layer's mean shift is negative from the blank and positive from the stack with no layer, so the calculation doesn't show which way it moves a threshold.", "threshold_shift_of_all_cells_V": {"mean": -0.05, "standard_error": 0.074, "cells": 128, "mean_from_the_stack_with_no_layer": 0.215}, "r2SCAN": {"vacuum_step_hafnia_less_silica_eV": -1.354, "slab_gap_eV": 4.118, "highest_filled_state_shares": {"O": 0.94, "Si": 0.01, "Hf": 0.02, "Sc": 0.04, "Ge": 0.0}, "lowest_empty_state_shares": {"O": 0.41, "Si": 0.01, "Hf": 0.13, "Sc": 0.27, "Ge": 0.17}, "threshold_shift_V": -0.348, "largest_force_left_eV_per_angstrom": 0.431, "dopants": {"Ge": {"effective_coordination_number": 4.28, "oxygen_bond_angstrom": 1.792, "share_of_its_oxygens_on_Si": 0.33, "share_of_its_oxygens_on_Hf": 0.56}, "Sc": {"effective_coordination_number": 5.21, "oxygen_bond_angstrom": 2.089, "share_of_its_oxygens_on_Si": 0.35, "share_of_its_oxygens_on_Hf": 0.62}}, "Si_O_Si_bridges": 42, "oxygens_on_one_Si": 12, "O_O_bonds": 0}, "structure_from_the_learned_potentials": {"cell_angstrom": [10.5, 10.5, 29.0], "elements": "O O O O O Si Si Si Si O Si Si O O O O O O O O Si Si O O Si Si O O O O Si O O Si Si O O Si O O Si Si Si Si O Si O O O O O O Si Si O O O Si O O O O O Si O O O O O Si O O Hf O Hf Hf Hf Hf O O O O O O O O O O O Hf O O O O O O O O O O O O O O Hf Hf Hf O O O O O Hf Hf Hf O O O O O Hf Hf Hf Hf Hf Hf O Hf O Hf Hf O O O O O Hf Hf O O Hf O O O O Sc O O O O Sc Ge O O Sc Sc Ge O O Sc O O Sc O O", "tags": "011010011110010011100101011000111100001111111011100001110000000000111001221111211121211221222121121212211212212121211212122122221122111121222112111111111111111111111", "positions_angstrom": [[1.5, 6.109, 8.762], [10.021, 5.635, 12.671], [3.362, 6.773, 15.126], [9.453, 1.032, 5.435], [9.662, 0.442, 9.833], [4.208, 8.184, 6.44], [9.647, 2.476, 6.23], [9.02, 6.678, 13.424], [0.694, 10.355, 10.182], [3.817, 9.457, 10.752], [7.525, 4.418, 9.806], [3.072, 6.487, 8.628], [7.533, 4.379, 8.131], [10.144, 6.632, 10.313], [8.498, 3.562, 5.816], [2.8, 2.696, 7.754], [1.873, 1.015, 9.863], [1.352, 4.62, 11.212], [5.586, 7.768, 11.511], [9.347, 2.106, 7.793], [7.524, 4.675, 6.545], [10.302, 5.219, 11.116], [7.769, 8.031, 7.874], [3.817, 3.292, 11.481], [6.704, 9.218, 7.904], [0.403, 7.312, 9.058], [7.9, 7.164, 12.399], [3.265, 4.152, 5.67], [8.193, 6.123, 6.16], [9.105, 8.671, 5.634], [2.435, 3.88, 12.263], [1.796, 0.808, 14.654], [0.673, 10.151, 11.785], [5.371, 2.642, 11.453], [9.963, 10.041, 5.946], [0.976, 9.902, 5.427], [5.645, 8.907, 6.718], [2.952, 1.328, 8.619], [5.409, 1.019, 11.181], [4.384, 1.875, 14.924], [6.541, 6.511, 11.81], [4.012, 7.931, 11.266], [3.136, 8.142, 14.3], [5.905, 2.258, 14.473], [0.558, 6.611, 16.151], [2.338, 2.895, 6.197], [5.962, 2.765, 12.953], [3.523, 6.823, 10.18], [6.906, 5.804, 10.381], [3.351, 7.867, 7.793], [0.69, 3.065, 6.065], [9.98, 10.101, 7.568], [4.397, 5.188, 6.308], [4.99, 10.37, 10.108], [6.007, 9.329, 9.382], [5.826, 5.599, 12.922], [5.934, 4.643, 6.105], [2.359, 10.478, 6.042], [3.961, 5.355, 7.876], [3.424, 9.337, 5.62], [2.252, 0.192, 7.674], [2.692, 1.472, 5.447], [4.458, 0.77, 8.882], [8.807, 7.499, 6.767], [10.143, 7.243, 7.63], [4.354, 6.725, 5.693], [0.869, 8.821, 9.512], [9.072, 4.289, 10.455], [6.448, 3.292, 10.386], [9.003, 0.622, 8.35], [7.481, 0.161, 7.92], [8.582, 5.949, 14.753], [3.983, 4.922, 23.144], [5.133, 3.171, 23.569], [8.225, 8.392, 19.471], [3.348, 0.5, 15.878], [0.22, 6.688, 18.347], [0.322, 10.073, 18.163], [10.383, 3.18, 23.573], [6.923, 8.587, 17.933], [4.406, 8.692, 17.799], [1.646, 3.054, 19.878], [2.691, 3.178, 23.52], [10.254, 9.775, 15.977], [5.454, 4.922, 21.755], [9.346, 3.318, 19.349], [9.165, 5.266, 17.678], [5.453, 8.424, 21.753], [10.38, 10.18, 23.568], [5.716, 10.204, 18.344], [7.938, 10.178, 23.518], [7.98, 8.428, 21.561], [5.454, 1.425, 21.75], [2.058, 0.77, 17.549], [2.689, 10.175, 23.516], [1.603, 8.372, 17.987], [2.862, 4.669, 13.641], [2.733, 1.43, 21.561], [1.566, 6.633, 19.921], [2.731, 8.429, 21.556], [4.557, 1.264, 17.496], [5.13, 10.174, 23.566], [5.128, 6.672, 23.568], [6.772, 6.703, 19.803], [5.141, 3.306, 17.359], [1.319, 10.18, 22.043], [2.904, 1.39, 19.359], [7.982, 4.926, 21.563], [10.379, 6.677, 23.569], [9.618, 8.329, 17.939], [7.937, 6.681, 23.519], [6.859, 10.221, 19.972], [6.572, 3.174, 22.043], [8.288, 1.516, 19.451], [1.322, 3.181, 22.045], [1.56, 10.255, 19.863], [9.31, 6.61, 19.795], [7.983, 1.43, 21.562], [9.698, 8.122, 13.946], [7.94, 3.178, 23.52], [2.733, 4.842, 19.452], [3.981, 8.423, 23.141], [9.232, 8.427, 23.146], [7.932, 4.915, 19.47], [6.568, 6.674, 22.044], [9.235, 4.927, 23.147], [2.687, 6.679, 23.512], [3.986, 1.424, 23.144], [3.808, 4.43, 16.468], [10.266, 3.459, 17.542], [6.57, 10.176, 22.043], [0.203, 8.429, 21.756], [4.13, 10.281, 19.693], [6.919, 3.102, 19.968], [9.836, 1.399, 14.236], [6.051, 6.322, 15.993], [9.235, 1.429, 23.148], [3.059, 8.394, 19.344], [0.205, 1.433, 21.757], [2.732, 4.924, 21.559], [1.317, 6.678, 22.04], [3.949, 6.47, 19.04], [1.444, 2.673, 12.782], [0.203, 4.928, 21.754], [1.574, 8.621, 14.486], [5.625, 6.97, 17.858], [9.909, 1.412, 17.722], [6.953, 1.137, 14.889], [0.983, 3.422, 15.673], [3.285, 7.832, 12.716], [7.688, 4.997, 16.129], [0.14, 8.134, 15.487], [4.032, 3.295, 19.05], [6.137, 3.643, 15.396], [2.13, 5.173, 15.643], [0.296, 10.127, 13.614], [0.85, 2.286, 14.355], [7.204, 1.152, 17.766], [8.768, 3.191, 16.233], [8.554, 1.234, 15.994], [1.366, 4.899, 17.874], [6.496, 4.704, 17.95], [4.93, 5.402, 14.636], [3.962, 9.379, 14.937], [9.348, 10.21, 19.59]]}, "structure_after_r2SCAN": {"cell_angstrom": [10.5, 10.5, 29.0], "elements": "O O O O O Si Si Si Si O Si Si O O O O O O O O Si Si O O Si Si O O O O Si O O Si Si O O Si O O Si Si Si Si O Si O O O O O O Si Si O O O Si O O O O O Si O O O O O Si O O Hf O Hf Hf Hf Hf O O O O O O O O O O O Hf O O O O O O O O O O O O O O Hf Hf Hf O O O O O Hf Hf Hf O O O O O Hf Hf Hf Hf Hf Hf O Hf O Hf Hf O O O O O Hf Hf O O Hf O O O O Sc O O O O Sc Ge O O Sc Sc Ge O O Sc O O Sc O O", "tags": "011010011110010011100101011000111100001111111011100001110000000000111001221111211121211221222121121212211212212121211212122122221122111121222112111111111111111111111", "positions_angstrom": [[1.5, 6.109, 8.762], [10.002, 5.252, 12.525], [3.551, 6.213, 14.906], [9.453, 1.032, 5.435], [9.675, 0.423, 9.828], [4.208, 8.184, 6.44], [9.647, 2.476, 6.23], [9.124, 6.345, 13.338], [0.705, 10.309, 10.148], [3.845, 9.378, 10.782], [7.548, 4.375, 9.762], [3.072, 6.487, 8.628], [7.533, 4.379, 8.131], [10.15, 6.535, 10.298], [8.498, 3.562, 5.816], [2.8, 2.696, 7.754], [1.877, 0.983, 9.853], [1.382, 4.46, 10.982], [5.615, 7.691, 11.584], [9.347, 2.106, 7.793], [7.524, 4.675, 6.545], [10.33, 5.04, 10.952], [7.769, 8.031, 7.874], [3.782, 3.068, 11.116], [6.704, 9.218, 7.904], [0.388, 7.282, 9.058], [7.956, 6.99, 12.446], [3.265, 4.152, 5.67], [8.193, 6.123, 6.16], [9.105, 8.671, 5.634], [2.418, 3.592, 11.957], [2.062, 0.429, 14.204], [0.754, 9.959, 11.711], [5.351, 2.53, 11.278], [9.963, 10.041, 5.946], [0.976, 9.902, 5.427], [5.645, 8.907, 6.718], [2.952, 1.328, 8.619], [5.531, 0.908, 11.107], [4.645, 1.321, 14.896], [6.6, 6.425, 11.76], [4.042, 7.836, 11.273], [3.292, 7.664, 14.27], [6.044, 1.774, 14.184], [0.754, 5.986, 15.807], [2.338, 2.895, 6.197], [5.694, 2.665, 12.864], [3.595, 6.761, 10.15], [7.007, 5.799, 10.31], [3.351, 7.867, 7.793], [0.69, 3.065, 6.065], [9.98, 10.101, 7.568], [4.397, 5.188, 6.308], [4.977, 10.294, 10.072], [5.983, 9.254, 9.357], [5.865, 5.352, 12.683], [5.934, 4.643, 6.105], [2.359, 10.478, 6.042], [3.961, 5.355, 7.876], [3.424, 9.337, 5.62], [2.252, 0.192, 7.674], [2.692, 1.472, 5.447], [4.458, 0.77, 8.882], [8.807, 7.499, 6.767], [10.143, 7.243, 7.63], [4.354, 6.725, 5.693], [0.864, 8.784, 9.456], [9.102, 4.146, 10.29], [6.473, 3.253, 10.337], [9.003, 0.622, 8.35], [7.481, 0.161, 7.92], [8.715, 5.654, 14.692], [4.122, 4.199, 22.736], [5.272, 2.448, 23.161], [8.335, 7.683, 19.04], [3.411, -0.095, 15.575], [0.377, 5.976, 17.972], [0.432, 9.457, 17.821], [10.522, 2.458, 23.165], [7.034, 7.873, 17.528], [4.503, 7.943, 17.46], [1.776, 2.335, 19.455], [2.83, 2.456, 23.112], [10.282, 9.379, 15.699], [5.592, 4.199, 21.347], [9.45, 2.633, 19.016], [9.335, 4.568, 17.359], [5.591, 7.701, 21.344], [10.518, 9.457, 23.16], [5.8, 9.468, 17.957], [8.076, 9.455, 23.11], [8.118, 7.705, 21.153], [5.593, 0.702, 21.342], [2.1, 0.146, 17.187], [2.827, 9.453, 23.107], [1.68, 7.72, 17.658], [2.93, 4.209, 13.381], [2.871, 0.708, 21.152], [1.711, 5.928, 19.534], [2.869, 7.706, 21.148], [4.559, 0.56, 17.292], [5.269, 9.452, 23.157], [5.266, 5.95, 23.16], [6.912, 6.005, 19.419], [5.282, 2.581, 17.009], [1.457, 9.458, 21.634], [3.08, 0.693, 18.981], [8.12, 4.204, 21.155], [10.518, 5.954, 23.161], [9.746, 7.59, 17.312], [8.075, 5.958, 23.11], [6.978, 9.515, 19.552], [6.71, 2.452, 21.635], [8.375, 0.823, 19.024], [1.46, 2.458, 21.636], [1.688, 9.583, 19.485], [9.458, 5.996, 19.392], [8.121, 0.707, 21.154], [10.057, 7.644, 13.796], [8.079, 2.455, 23.112], [2.902, 4.124, 19.062], [4.119, 7.701, 22.733], [9.37, 7.704, 22.738], [8.068, 4.204, 19.083], [6.706, 5.951, 21.636], [9.373, 4.204, 22.739], [2.825, 5.956, 23.103], [4.125, 0.701, 22.736], [3.957, 3.793, 16.21], [10.423, 2.773, 17.217], [6.708, 9.453, 21.635], [0.341, 7.706, 21.348], [4.252, 9.524, 19.351], [7.024, 2.367, 19.541], [10.016, 0.852, 13.947], [6.174, 5.653, 15.676], [9.373, 0.707, 22.739], [3.174, 7.679, 18.985], [0.343, 0.71, 21.348], [2.87, 4.201, 21.15], [1.455, 5.955, 21.632], [4.088, 5.758, 18.718], [1.392, 2.383, 12.376], [0.341, 4.206, 21.346], [1.84, 8.294, 14.813], [5.727, 6.234, 17.51], [9.954, 0.773, 17.452], [7.181, 0.679, 14.27], [1.118, 2.853, 15.341], [3.179, 7.611, 12.637], [7.856, 4.374, 15.832], [0.2, 7.628, 15.513], [4.204, 2.606, 18.733], [6.365, 3.058, 15.174], [2.262, 4.607, 15.378], [0.525, 9.577, 13.529], [0.97, 1.818, 13.943], [7.253, 0.473, 17.316], [8.937, 2.55, 15.891], [8.68, 0.608, 15.584], [1.511, 4.222, 17.523], [6.642, 4.025, 17.604], [5.055, 4.773, 14.333], [4.303, 8.848, 14.765], [9.447, 9.448, 19.174]]}, "run_times": ["melt and quench of 2 cells with the learned potential PET-MAD, 64 runs (165 atoms): 1,991 to 5,880 s each on 4 vCPUs (AMD EPYC, Intel Xeon).", "r²SCAN relaxation, 128 runs (165 atoms): 129 to 1,307 s each on 16 vCPUs (AMD EPYC, Intel Xeon).", "HSE06 single point, 4 runs (165 atoms): 437 to 1,139 s each on 16 vCPUs (AMD EPYC, Intel Xeon)."]}